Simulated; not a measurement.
{"formula": "RbBiTi2O6", "space_group": "C2/c", "property": "electric field gradients and quadrupole couplings", "method": {"name": "r²SCAN", "program": "dft", "known_error": "In our tests on 74 crystals, 83 quadrupole couplings of various elements lay typically 10% from the measured ones, and within 25% four times in five, though small ones can be far off."}, "notes": ["The gradients are for atoms at rest. Vzz is the tensor's principal value of largest size. A coupling is the size of eQVzz/h, for the isotope's tabulated quadrupole moment Q (Stone, IAEA, INDC(NDS)-0833, 2021, and for Bi arXiv:2503.19488). A site's number counts its element's sites in the structure's order. The gradients are calculated with harder PAW data than usual, which can change the gradients at elements other than Bi by about a tenth.", "Spin–orbit coupling is left out, which can move the gradients at and beside Bi. In our tests it moved some heavy elements' by next to nothing, and Bi's in Bi₂Se₃ by over half.", "The remaining notes are on the crystal's structure and ground state.", "With spin–orbit coupling a gap in r²SCAN is usually too narrow, so it needn't be nearer the real one than the gap without."], "values": {"sites": {"Rb": {"Vzz_1e21_V_per_m2": 5.06, "asymmetry": 0.8, "isotope": "87Rb", "quadrupole_coupling_size_MHz": 16.3, "highest_NQR_line_MHz": 9.0}, "Bi": {"Vzz_1e21_V_per_m2": -47.5, "asymmetry": 0.21, "Vzz_axis": "along b", "isotope": "209Bi", "quadrupole_coupling_size_MHz": 485, "highest_NQR_line_MHz": 80.6}, "Ti": {"Vzz_1e21_V_per_m2": -3.36, "asymmetry": 0.23, "isotope": "49Ti", "quadrupole_coupling_size_MHz": 20.1, "highest_NQR_line_MHz": 4.27}, "O1": {"Vzz_1e21_V_per_m2": 3.28, "asymmetry": 0.27, "isotope": "17O", "quadrupole_coupling_size_MHz": 2.03, "highest_NQR_line_MHz": 0.6}, "O2": {"Vzz_1e21_V_per_m2": 6.51, "asymmetry": 0.11, "isotope": "17O", "quadrupole_coupling_size_MHz": 4.03, "highest_NQR_line_MHz": 1.21}, "O3": {"Vzz_1e21_V_per_m2": 1.56, "asymmetry": 0.39, "isotope": "17O", "quadrupole_coupling_size_MHz": 0.965, "highest_NQR_line_MHz": 0.281}}}, "structure": {"cell": {"a": 11.294, "b": 10.585, "c": 6.157, "beta": 106.05}, "sites": [["Rb", "4e", 0, 0.0896, 0.25], ["Bi", "4e", 0, 0.6936, 0.25], ["Ti", "8f", 0.229, 0.4045, 0.2278], ["O", "8f", 0.1141, 0.2924, 0.1211], ["O", "8f", 0.1166, 0.1637, 0.6923], ["O", "8f", 0.2142, 0.4854, 0.4893]], "relaxed_in": "r²SCAN", "starting_structure": "a calculated one from the Alexandria database"}, "ground_state": {"method": "r²SCAN", "program": "dft", "energy_above_hull_meV_per_atom": 74, "magnetic_order": "none"}, "notes_on_the_results": {"notes": ["By Löwdin's projections, Bi's p orbital along the axis of Vzz holds 0.67 electrons, and the two across it 0.50 each on average. These counts move charge from anions to cations, so they compare only between sites with like neighbours, and to about 0.03 electron. In our tests an imbalance of under 0.2 electron followed the gradient poorly.", "The remaining notes are on the crystal's structure and ground state.", "Without spin–orbit coupling, a wide gap in r²SCAN of an oxide of Bi is typically within about 10% of the measured edge of absorption."]}, "run_times": {"this_property": ["r²SCAN single point with electric field gradients (20 atoms, 120 k-points, 800 eV cutoff): 28 s on 16 vCPUs (Intel Xeon).", "r²SCAN single point (20 atoms, 120 k-points): 18 s on 16 vCPUs (Intel Xeon).", "Together these used 12 vCPU-minutes."]}}